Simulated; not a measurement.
{"formula": "LiGdO2", "space_group": "Pnma", "property": "infrared spectrum", "method": {"name": "r²SCAN, from the harmonic vibrations at Γ and the Born charges, with those charges from Berry phases, and with the electronic permittivity in HSE06", "program": "dft", "known_error": "In our tests of r²SCAN on 200 measured infrared and Raman lines of 41 crystals, half of the frequencies were within 1.6% and nine in ten within 7%, soft ones worst, but no intensity was compared with a measurement; none of those tests was on a magnet."}, "notes": ["In our tests HSE06's electronic permittivity was 5% below the measured one in MnO, and 7 to 25% below PBEsol+U's in four oxides.", "By symmetry, the optical modes are 8Ag + 4B1g + 8B2g + 4B3g, seen in Raman spectra alone; 7B1u + 3B2u + 7B3u, seen in infrared spectra alone; and 4Au, seen in neither.", "Only a few kinds of bond are examined in naming a mode's motion, so it may also stretch others.", "The lines are at their harmonic, transverse frequencies. Stability away from Γ wasn't calculated. Intensities are areas, averaged over directions and for a mole of the formula as it's written. A relative one has the largest as 100, and is null where symmetry forbids the line. Brackets give the direction of the field that is absorbed. Only the main shares of the kinetic energy are given.", "The remaining notes are on the crystal's structure and ground state.", "The gap in r²SCAN is typically 20 to 30% too narrow, by our tests.", "r²SCAN can choose the wrong magnetic order, or give one to a crystal that really has none."], "values": {"infrared_active_lines": 17, "strongest_line_cm-1": 227, "its_intensity_km_per_mol": 872, "total_intensity_km_per_mol": 2947, "highest_polar_longitudinal_frequency_cm-1": 703, "lines": [{"frequency_cm-1": 56, "symmetry": "Au", "relative_intensity": null, "raman_active": false, "kinetic_energy": "Gd 83%"}, {"frequency_cm-1": 74, "symmetry": "Ag", "relative_intensity": null, "raman_active": true, "kinetic_energy": "Gd 90%"}, {"frequency_cm-1": 77, "symmetry": "B3g", "relative_intensity": null, "raman_active": true, "kinetic_energy": "Gd 93%"}, {"frequency_cm-1": 90, "symmetry": "B1g", "relative_intensity": null, "raman_active": true, "kinetic_energy": "Gd 94%"}, {"frequency_cm-1": 112, "symmetry": "B3u (∥ a)", "relative_intensity": 2, "raman_active": false, "kinetic_energy": "Gd 75%, O 19%"}, {"frequency_cm-1": 140, "symmetry": "B2g", "relative_intensity": null, "raman_active": true, "kinetic_energy": "Gd 92%"}, {"frequency_cm-1": 143, "symmetry": "B1u (∥ c)", "relative_intensity": 0, "raman_active": false, "kinetic_energy": "Gd 95%"}, {"frequency_cm-1": 146, "symmetry": "B2g", "relative_intensity": null, "raman_active": true, "kinetic_energy": "Gd 95%"}, {"frequency_cm-1": 153, "symmetry": "Ag", "relative_intensity": null, "raman_active": true, "kinetic_energy": "Gd 78%"}, {"frequency_cm-1": 194, "symmetry": "Au", "relative_intensity": null, "raman_active": false, "kinetic_energy": "Li 86%", "motion": "stretches Li–O"}, {"frequency_cm-1": 195, "symmetry": "B2u (∥ b)", "relative_intensity": 0, "raman_active": false, "kinetic_energy": "Li 85%", "motion": "stretches Li–O"}, {"frequency_cm-1": 227, "symmetry": "B3u (∥ a)", "relative_intensity": 47, "raman_active": false, "kinetic_energy": "O 63%, Gd 27%"}, {"frequency_cm-1": 227, "symmetry": "B2u (∥ b)", "relative_intensity": 100, "raman_active": false, "kinetic_energy": "O 81%", "motion": "stretches Li–O"}, {"frequency_cm-1": 236, "symmetry": "Au", "relative_intensity": null, "raman_active": false, "kinetic_energy": "O 89%", "motion": "stretches Li–O"}, {"frequency_cm-1": 237, "symmetry": "B1u (∥ c)", "relative_intensity": 14, "raman_active": false, "kinetic_energy": "O 67%, Li 27%"}, {"frequency_cm-1": 248, "symmetry": "Ag", "relative_intensity": null, "raman_active": true, "kinetic_energy": "O 76%, Gd 22%"}, {"frequency_cm-1": 259, "symmetry": "B3g", "relative_intensity": null, "raman_active": true, "kinetic_energy": "O 68%, Li 28%", "motion": "stretches Li–O"}, {"frequency_cm-1": 260, "symmetry": "B1g", "relative_intensity": null, "raman_active": true, "kinetic_energy": "O 67%, Li 30%", "motion": "stretches Li–O"}, {"frequency_cm-1": 301, "symmetry": "B1u (∥ c)", "relative_intensity": 22, "raman_active": false, "kinetic_energy": "O 85%"}, {"frequency_cm-1": 302, "symmetry": "B2g", "relative_intensity": null, "raman_active": true, "kinetic_energy": "O 95%"}, {"frequency_cm-1": 316, "symmetry": "B3u (∥ a)", "relative_intensity": 12, "raman_active": false, "kinetic_energy": "O 85%"}, {"frequency_cm-1": 330, "symmetry": "Ag", "relative_intensity": null, "raman_active": true, "kinetic_energy": "O 52%, Li 46%", "motion": "stretches Li–O"}, {"frequency_cm-1": 347, "symmetry": "B2g", "relative_intensity": null, "raman_active": true, "kinetic_energy": "Li 83%, O 17%", "motion": "stretches Li–O"}, {"frequency_cm-1": 347, "symmetry": "B3g", "relative_intensity": null, "raman_active": true, "kinetic_energy": "O 96%"}, {"frequency_cm-1": 351, "symmetry": "B1g", "relative_intensity": null, "raman_active": true, "kinetic_energy": "O 74%, Li 24%"}, {"frequency_cm-1": 359, "symmetry": "B2u (∥ b)", "relative_intensity": 21, "raman_active": false, "kinetic_energy": "O 97%"}, {"frequency_cm-1": 363, "symmetry": "B3g", "relative_intensity": null, "raman_active": true, "kinetic_energy": "Li 71%, O 29%"}, {"frequency_cm-1": 368, "symmetry": "Au", "relative_intensity": null, "raman_active": false, "kinetic_energy": "O 97%"}, {"frequency_cm-1": 372, "symmetry": "B1g", "relative_intensity": null, "raman_active": true, "kinetic_energy": "O 55%, Li 45%"}, {"frequency_cm-1": 375, "symmetry": "B2g", "relative_intensity": null, "raman_active": true, "kinetic_energy": "O 92%"}, {"frequency_cm-1": 379, "symmetry": "Ag", "relative_intensity": null, "raman_active": true, "kinetic_energy": "O 71%, Li 24%"}, {"frequency_cm-1": 380, "symmetry": "B1u (∥ c)", "relative_intensity": 12, "raman_active": false, "kinetic_energy": "O 68%, Li 27%"}, {"frequency_cm-1": 405, "symmetry": "B3u (∥ a)", "relative_intensity": 3, "raman_active": false, "kinetic_energy": "O 99%"}, {"frequency_cm-1": 429, "symmetry": "B3u (∥ a)", "relative_intensity": 31, "raman_active": false, "kinetic_energy": "Li 90%", "motion": "stretches Li–O"}, {"frequency_cm-1": 464, "symmetry": "Ag", "relative_intensity": null, "raman_active": true, "kinetic_energy": "O 81%, Li 18%"}, {"frequency_cm-1": 466, "symmetry": "B1u (∥ c)", "relative_intensity": 21, "raman_active": false, "kinetic_energy": "O 96%"}, {"frequency_cm-1": 482, "symmetry": "Ag", "relative_intensity": null, "raman_active": true, "kinetic_energy": "O 90%"}, {"frequency_cm-1": 487, "symmetry": "B2g", "relative_intensity": null, "raman_active": true, "kinetic_energy": "O 82%, Li 16%", "motion": "stretches Li–O"}, {"frequency_cm-1": 513, "symmetry": "B1u (∥ c)", "relative_intensity": 28, "raman_active": false, "kinetic_energy": "Li 73%, O 25%", "motion": "stretches Li–O"}, {"frequency_cm-1": 566, "symmetry": "B3u (∥ a)", "relative_intensity": 15, "raman_active": false, "kinetic_energy": "Li 73%, O 26%", "motion": "stretches Li–O"}, {"frequency_cm-1": 587, "symmetry": "B3u (∥ a)", "relative_intensity": 2, "raman_active": false, "kinetic_energy": "O 84%, Li 16%"}, {"frequency_cm-1": 593, "symmetry": "B2g", "relative_intensity": null, "raman_active": true, "kinetic_energy": "Li 56%, O 43%", "motion": "stretches Li–O"}, {"frequency_cm-1": 615, "symmetry": "B1u (∥ c)", "relative_intensity": 8, "raman_active": false, "kinetic_energy": "Li 60%, O 38%", "motion": "stretches Li–O"}, {"frequency_cm-1": 615, "symmetry": "Ag", "relative_intensity": null, "raman_active": true, "kinetic_energy": "Li 93%", "motion": "stretches Li–O"}, {"frequency_cm-1": 662, "symmetry": "B2g", "relative_intensity": null, "raman_active": true, "kinetic_energy": "O 61%, Li 36%", "motion": "stretches Li–O"}]}, "structure": {"cell": {"a": 11.358, "b": 3.429, "c": 5.306}, "sites": [["Li", "4c", 0.0646, 0.25, 0.096], ["Gd", "4c", 0.3595, 0.25, 0.045], ["O", "4c", 0.0269, 0.25, 0.7448], ["O", "4c", 0.2019, 0.25, 0.2994]], "relaxed_in": "r²SCAN", "starting_structure": "a calculated one from the Materials Project"}, "ground_state": {"method": "r²SCAN", "program": "dft", "energy_above_hull_meV_per_atom": 0, "magnetic_order": "antiferromagnetic"}, "notes_on_the_results": {"notes": ["The Born charges, as means over directions and each element's atoms, are 1.00 for Li, 3.82 for Gd and −2.41 for O. A line's dipole needn't follow from the mean Born charges, since their principal values run from −3.33 to −1.46 for O."]}, "run_times": {"this_property": ["r²SCAN finite-difference Γ-point phonons with their ground state (16 atoms, 48 k-points, spin-polarised): 4.8 min on 16 vCPUs (AMD EPYC).", "r²SCAN single point with Berry-phase polarisation, 9 runs (16 atoms, 70 k-points, spin-polarised): 27 to 49 s each on 4 vCPUs, summing to 5.5 min.", "r²SCAN single point with Berry-phase polarisation, 8 runs (16 atoms, 70 k-points, spin-polarised): 13 to 19 s each on 16 vCPUs (AMD EPYC), summing to 2.0 min.", "HSE06 single point (16 atoms, 12 k-points, spin-polarised): 22 s on 16 vCPUs (AMD EPYC).", "HSE06 DFPT permittivity and Born charges with their ground state (16 atoms, 12 k-points, further k-points of its own for the field's response, spin-polarised): 3.5 min on 16 vCPUs (AMD EPYC).", "Together these used 3.2 vCPU-hours."]}}